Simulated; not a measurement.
{"formula": "Rb3Ac3NpS8", "space_group": "R-3m", "property": "electric field gradients and quadrupole couplings", "method": {"name": "r²SCAN+rVV10", "program": "dft", "known_error": "In our tests on 74 crystals, none a known magnet or with a U, 83 quadrupole couplings lay typically 10% from the measured ones, but small ones can be far off, and in four salts with nearly degenerate d orbitals Fe's Mössbauer splittings were mostly 1.6 to 3 times too large."}, "notes": ["The gradients are for atoms at rest. Vzz is the tensor's principal value of largest size. A coupling is the size of eQVzz/h, for the isotope's tabulated quadrupole moment Q (Stone, IAEA, INDC(NDS)-0833, 2021). A site's number counts its element's sites in the structure's order.", "Spin–orbit coupling is left out, which can move the gradients at and beside Np. In our tests it moved some heavy elements' by next to nothing, and Bi's in Bi₂Se₃ by over half.", "We haven't compared a gradient at Ac with measurement, so the known error doesn't cover it.", "The gradients are those of the magnetic state, whose order, uneven filling of the orbitals or slight distortion can give a site a gradient or an asymmetry that the structure's symmetry forbids. Where it makes a site's atoms differ, the largest is given. An NQR line leaves out the hyperfine field of that order, which would split it.", "The remaining notes are on the crystal's structure and ground state.", "A partly filled 5f shell has several states in r²SCAN, and a calculation can end in one that is up to 0.1 eV per atom above the lowest, with another gap and another ranking of the magnetic orders.", "The ground state's moments on neptunium are the spins alone, without the orbital moments that spin–orbit coupling brings. The real moments on neptunium, and their order, may be quite different, or they may vanish.", "r²SCAN puts the filled 5f levels of neptunium too high and the empty ones too low, so the real gap may be much wider than r²SCAN's.", "With spin–orbit coupling a gap in r²SCAN+rVV10 is usually too narrow, so it needn't be nearer the real one than the gap without.", "r²SCAN+rVV10 can choose the wrong magnetic order, or give one to a crystal that really has none."], "caution": "The crystal's structure or ground state is in some doubt; see the notes after the results.", "structure": {"cell": {"a": 8.684, "c": 23.098}, "sites": [["Rb", "9d", 0.5, 0, 0.5], ["Ac", "9e", 0.5, 0, 0], ["Np", "3a", 0, 0, 0], ["S", "6c", 0, 0, 0.2642], ["S", "18h", 0.1531, 0.8469, 0.0642]], "relaxed_in": "r²SCAN+rVV10", "starting_structure": "a calculated one from the Alexandria database"}, "values": {"sites": {"Rb": {"Vzz_1e21_V_per_m2": -4.18, "asymmetry": 0.04, "Vzz_axis": "at 53° to its shortest bond (to S)", "isotope": "87Rb", "quadrupole_coupling_size_MHz": 13.5, "highest_NQR_line_MHz": 6.75}, "Ac": {"Vzz_1e21_V_per_m2": 20.9, "asymmetry": 0.33}, "Np": {"Vzz_1e21_V_per_m2": null}, "S1": {"Vzz_1e21_V_per_m2": 1.13, "asymmetry": 0.0, "isotope": "33S", "quadrupole_coupling_size_MHz": 1.9, "highest_NQR_line_MHz": 0.95}, "S2": {"Vzz_1e21_V_per_m2": 1.3, "asymmetry": 0.51, "isotope": "33S", "quadrupole_coupling_size_MHz": 2.18, "highest_NQR_line_MHz": 1.14}}}, "ground_state": {"method": "r²SCAN+rVV10", "program": "dft", "energy_above_hull_meV_per_atom": 44, "magnetic_order": "ferromagnetic", "kind_of_order_is_decided_in_this_method": false}, "notes_on_the_results": {"notes": ["In 10²¹ V/m², Vzz comes out as +15.2 (asymmetry 0.00) at Np. That isn't given as a value, since the f shell may be partly filled, and this calculation can't be relied on for which of its orbitals are filled.", "Among the atoms of Rb, Vzz lies along 3 different directions.", "The remaining notes are on the crystal's structure and ground state.", "The magnetic order is undecided, since the lowest states are too close to rank with confidence."]}, "run_times": {"this_property": ["r²SCAN+rVV10 single point with electric field gradients (15 atoms, 98 k-points, spin-polarised): 53 s on 16 vCPUs (Intel Xeon)."]}}